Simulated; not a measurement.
{"formula": "Hf3Fe8Sn", "space_group": "R3m", "property": "band gap", "method": {"name": "HSE06, without phonons or spin–orbit coupling", "program": "dft", "known_error": "In our tests HSE06 closed several narrow gaps, of up to 0.3 eV, and an optical one of 0.75 eV. A zero can also be false where the real crystal has a lower symmetry."}, "notes": ["The remaining notes are on the crystal's structure and ground state.", "r²SCAN can give a metal moments that are too large, or that the real one lacks, and can choose the wrong order."], "values": {"band_gap_eV": 0.0}, "structure": {"cell": {"a": 4.968, "c": 24.328}, "sites": [["Hf", "3a", 0, 0, 0], ["Hf", "3a", 0, 0, 0.1257], ["Hf", "3a", 0, 0, 0.502], ["Fe", "3a", 0, 0, 0.3132], ["Fe", "3a", 0, 0, 0.813], ["Fe", "9b", 0.166, 0.834, 0.3971], ["Fe", "9b", 0.1676, 0.8324, 0.8956], ["Sn", "3a", 0, 0, 0.6268]], "relaxed_in": "r²SCAN", "starting_structure": "a calculated one from the Alexandria database"}, "ground_state": {"method": "r²SCAN", "program": "dft", "energy_above_hull_meV_per_atom": 0, "band_gap_eV": 0.0, "band_gap_with_spin_orbit_eV": 0.0, "magnetic_order": "ferrimagnetic"}, "notes_on_the_results": {"notes": ["Neither spin has a gap at the Fermi level in HSE06."]}, "run_times": {"this_property": ["HSE06 single point with band energies (12 atoms, 108 k-points, bands at 9 k-points, spin-polarised): 14 min on 16 vCPUs (Intel Xeon 6975P-C).", "HSE06 single point (12 atoms, 108 k-points, spin-polarised): 2.6 min on 16 vCPUs (AMD EPYC).", "Together these used 4.5 vCPU-hours."]}}